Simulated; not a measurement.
{"formula": "Y2CoRuO6", "space_group": "P2_1/c", "property": "altermagnetism and spin splitting", "method": {"name": "r²SCAN+U (U = 2.3 eV on Co)", "program": "dft", "known_error": "Its classing of a given order agreed with a second analysis for all 137 antiferromagnets in our tests, and r²SCAN overstated the largest splitting by 40% in the one metal that we set against photoemission (Yang et al., arXiv:2405.12575)."}, "notes": ["These values belong to the calculated collinear order, which may well not be the real one, and another order would have others.", "In the calculated order, spins are opposed in all of the Co–Ru pairs at 3.77 Å and in none at 3.90 Å. The real crystal's pattern can be another.", "The remaining notes are on the crystal's structure and ground state.", "r²SCAN+U can choose the wrong magnetic order, or give one to a crystal that really has none."], "caution": "The crystal's structure or ground state is in some doubt; see the notes after the results.", "values": {"is_altermagnet": true, "largest_spin_moment_within_a_sphere_μB": 2.57, "wave_type": "d", "mean_splitting_in_the_top_1_eV_of_filled_states_eV": 0.032, "mean_splitting_in_the_bottom_1_eV_of_empty_states_eV": 0.025, "largest_splitting_in_those_filled_states_eV": 0.189, "is_clearly_below_other_sorts_of_order": false, "best_other_order_less_best_altermagnet_meV_per_magnetic_atom": 0.4}, "measured": ["Measured: ordered moment 1.71 μB (for Co)."], "structure": {"cell": {"a": 5.257, "b": 5.765, "c": 9.191, "beta": 124.85}, "sites": [["Y", "4e", 0.2187, 0.0792, 0.7481], ["Co", "2a", 0, 0, 0], ["Ru", "2d", 0.5, 0, 0.5], ["O", "4e", 0.1284, 0.1896, 0.4423], ["O", "4e", 0.2594, 0.6954, 0.438], ["O", "4e", 0.3815, 0.0452, 0.2587]], "relaxed_in": "r²SCAN+U (U = 2.3 eV on Co)", "starting_structure": "a guess, made by putting other elements into another crystal's structure, and relaxing or resizing it with learned potentials"}, "ground_state": {"method": "r²SCAN+U", "program": "dft", "energy_above_hull_meV_per_atom": 9, "magnetic_order": "antiferromagnetic"}, "notes_on_the_results": {"notes": ["It is an altermagnet, of d-wave type. No translation or inversion takes one spin's atoms to the other's, but a twofold screw rotation does. So the two spins' bands are split, with a sign that changes across two surfaces through Γ. Of the orders that were searched, the best that isn't an altermagnet lies within 1 meV per Co or Ru atom of it, which is too close to rank. That compares the best order of each sort on the structure and k-points of the search's rougher runs, and so leaves out what each gains by relaxing. An order that alternates from cell to cell is no altermagnet. For each of the 7 distinct ways to double the cell, the one that is most like this order was also run, with no atom moved from this order's own relaxed structure. The lowest of those, which alternates across the (110) planes, lies 3.1 meV per Co or Ru atom higher. The energy that is given for the best other order counts the lowest of the doubled cells too.", "The splittings leave out spin–orbit coupling, and are between each band and the same band of the other spin at its k-point. A mean splitting is over a mesh of 1,009 k-points that is skewed to keep off the planes where symmetry allows no splitting. The largest splitting found in the top 1 eV of the filled states is 0.19 eV, between −0.86 and −0.67 eV from the valence top, at a point near k = (0.35, 0.17, −0.62). Bands are paired in order of energy, which understates a splitting where they cross. Here k is in the reciprocal axes of the conventional cell.", "The remaining notes are on the crystal's structure and ground state.", "The crystal has moments on Ru, which has no U, and in our tests on such compounds the gap in r²SCAN+U was typically a third of HSE06's.", "The ground state leaves out spin–orbit coupling, which is strong on Ru, and can change or remove the moments, and with them the order and any gap."]}, "run_times": {"this_property": ["r²SCAN+U single point with band energies (20 atoms, 180 k-points, bands at 504 k-points, spin-polarised): 67 s on 16 vCPUs (AMD EPYC).", "r²SCAN+U single point, 8 runs (spin-polarised): from 21 s (20 atoms, 96 k-points) to 92 s (40 atoms, 48 k-points) on 16 vCPUs, summing to 8.6 min.", "Together these used 2.6 vCPU-hours."]}}